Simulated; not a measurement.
{"formula": "Y6PtSb2", "space_group": "P-62m", "property": "Mössbauer parameters", "of": {"nucleus": "121Sb"}, "method": {"name": "r²SCAN+rVV10", "program": "dft", "known_error": "In our tests its isomer shifts missed 16 measured ones by 0.5 mm/s on average, and its quadrupole couplings missed 83 measured ones of various elements, three of them Sb's, by 10% in the median."}, "notes": ["The parameters are for atoms at rest. Velocities are for the γ ray of 37.13 keV. The coupling is eQVzz, for the ground level's tabulated quadrupole moment Q of −543 mb (Stone, IAEA, INDC(NDS)-0833, 2021).", "The hyperfine field rests on the calculated magnetic order, leaves out its orbital and dipolar parts, and isn't given as a value. At Sb in Pd₂MnSb it was 15% too large (Phys. Rev. C 13, OSTI 7362589).", "The isomer shift is against InSb, from the density at the nucleus by a straight line that is fitted to the measured shifts of 16 sites. In our tests that line put InSb itself at +0.47 mm/s, and not at zero. How well it ranks similar crystals hasn't been tested.", "Spin–orbit coupling is left out, which can move the gradients at and beside Pt and Sb. In our tests it moved some heavy elements' by next to nothing, and Bi's in Bi₂Se₃ by over half.", "The gradients are those of the magnetic state, whose order, uneven filling of the orbitals or slight distortion can give a site a gradient or an asymmetry that the structure's symmetry forbids.", "The remaining notes are on the crystal's structure and ground state.", "r²SCAN+rVV10 can give a metal moments that are too large, or that the real one lacks, and can choose the wrong order."], "structure": {"cell": {"a": 8.286, "c": 4.128}, "sites": [["Y", "3f", 0.4034, 0, 0], ["Y", "3g", 0.7568, 0, 0.5], ["Pt", "1a", 0, 0, 0], ["Sb", "2d", "1/3", "2/3", 0.5]], "relaxed_in": "r²SCAN+rVV10", "starting_structure": "a calculated one from the Alexandria database"}, "values": {"sites": {"Sb": {"isomer_shift_mm_per_s": 1.75, "quadrupole_coupling_mm_per_s": 1.26, "Vzz_1e21_V_per_m2": -2.89, "asymmetry": 0, "Vzz_axis": "along c", "contact_hyperfine_field_T": null}}}, "ground_state": {"method": "r²SCAN+rVV10", "program": "dft", "energy_above_hull_meV_per_atom": 12, "magnetic_order": "ferromagnetic"}, "notes_on_the_results": {"notes": ["At Sb the calculation gives a contact hyperfine field of +2.9 T, counted as positive along the crystal's net spin moment.", "By Löwdin's projections, Sb's valence shell holds 1.50 s and 3.94 p electrons, of which the p orbital along the axis of Vzz holds 1.33 electrons, and the two across it 1.31 each on average. These counts move charge from anions to cations, so they compare only between sites with like neighbours, and to about 0.03 electron. In our tests an imbalance of under 0.2 electron followed the gradient poorly. In a few test crystals an s electron was worth about −19 mm/s of shift, and a p electron +1."]}, "run_times": {"this_property": ["r²SCAN+rVV10 single point with electric field gradients, 2 runs (9 atoms, spin-polarised): 71 s (1,024 k-points) and 2.0 min (2,000 k-points) on 16 vCPUs (AMD EPYC).", "r²SCAN+rVV10 single point (9 atoms, 432 k-points, spin-polarised): 64 s on 16 vCPUs (AMD EPYC).", "Together these used 68 vCPU-minutes."]}}